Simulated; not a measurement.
{"formula": "YAl7N8", "space_group": "Cm", "property": "pair of antisites", "of": {"defect": "Al and Y on each other's sites", "charge": 0}, "method": {"name": "r²SCAN supercell, relaxed in a fixed cell", "program": "dft", "known_error": "It wasn't checked against measurement; in seven tests a larger cell changed it by up to 0.34 eV, and may change it by more where the two atoms aren't neighbours or leave their sites."}, "notes": ["Two nearby atoms of unlike elements, from among Al and Y, were exchanged in a supercell of 96 atoms that repeats every 10.2 Å, and all atoms were relaxed in the fixed cell.", "Only the neutral defect was calculated, though in a crystal with a gap a charged one may cost less.", "An element's sites are numbered in the order in which the structure lists them.", "The remaining notes are on the crystal's structure and ground state.", "The gap in r²SCAN is typically 20 to 30% too narrow, by our tests."], "caution": "Some of these results are doubtful; see the notes after them.", "values": {"energy_to_exchange_two_nearby_atoms_eV": -1.86}, "structure": {"cell": {"a": 10.182, "b": 6.377, "c": 7.505, "beta": 132.21}, "sites": [["Y", "2a", 0, 0, 0], ["Al", "2a", 0.0957, 0, 0.6747], ["Al", "2a", 0.5066, 0, 0.017], ["Al", "2a", 0.5782, 0, 0.6701], ["Al", "4b", 0.2526, 0.2555, 0.5069], ["Al", "4b", 0.3453, 0.2474, 0.1841], ["N", "2a", 0.219, 0, 0.0078], ["N", "2a", 0.285, 0, 0.6752], ["N", "2a", 0.7011, 0, 0.0124], ["N", "2a", 0.7467, 0, 0.6391], ["N", "4b", 0.0348, 0.2706, 0.1953], ["N", "4b", 0.4445, 0.2547, 0.5126]], "relaxed_in": "r²SCAN", "starting_structure": "an ordered model of a disordered alloy, made by putting other elements into a structure from the Materials Project or the Crystallography Open Database and relaxing it with the learned potential PET-OMat"}, "ground_state": {"method": "r²SCAN", "program": "dft", "energy_above_hull_meV_per_atom": 152, "magnetic_order": "none"}, "notes_on_the_results": {"notes": ["The cheapest pair is Al2–Y (3.19 Å), whose exchange takes −1.86 eV. Since that is below zero, the crystal is lower with some atoms exchanged than in this order.", "The mean distance to the atoms that were nearest to each site goes from 1.93 to 2.23 Å with Y on Al2's site (4 N, which end at 2.17 to 2.33 Å) and from 2.15 to 1.87 Å with Al on Y's site (4 N). The distances that shorten by 0.4 Å or more, to under 3.6 Å, are 2 Al–N from 3.83 to 3.38 Å, 1 N–N from 3.45 to 2.88 Å and 3 N–N from 3.56 to 3.11 Å.", "The crystal's gap in r²SCAN is 3.78 eV, and the swap leaves no level deep in it, and no free electrons or holes.", "A learned potential (PET-OMat) gave DFT its first guesses, and found no other low minimum by pushing the atoms around this pair, leaving aside any in which it goes back. Also relaxed: Al3–Y (3.21 Å), 0.24 eV higher; Al1–Y (3.18 Å), 0.26 eV higher; Al5–Y (3.20 Å), 0.30 eV higher; Al5–Y (3.15 Å), 0.35 eV higher; Al4–Y (3.25 Å), 0.86 eV higher; Al4–Y (3.15 Å), 0.86 eV higher."]}, "run_times": {"this_property": ["The learned potential PET-OMat, relaxations of a supercell with an antisite pair (96 atoms, 7 defect positions): 45 s on 16 vCPUs (AMD EPYC).", "r²SCAN relaxation in a fixed cell, 8 runs (96 atoms, 6 k-points): from 17 s (4 steps) to 22 s (5 steps) on 16 vCPUs (AMD EPYC), summing to 2.6 min.", "r²SCAN single point, 15 runs (96 atoms): from 18 s (6 k-points, spin-polarised) to 38 s (3×3×3 k-mesh) on 16 vCPUs, summing to 6.9 min.", "r²SCAN single point, 2 runs (16 atoms): 7 s (36 k-points) and 15 s (162 k-points) on 4 vCPUs (AMD EPYC).", "Together these used 2.8 vCPU-hours.", "Its runs, timed or not, include those on the perfect crystal."]}}